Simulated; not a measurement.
{"formula": "Hf3Zr2Sb2", "space_group": "C2/m", "property": "Bader charges", "method": {"name": "r²SCAN, with Bader's analysis of the density", "program": "our DFT code", "known_error": "In our tests on over 100 crystals, our DFT code's and VASP's mean charges of an element differed by 0.01 e in the median, and by about 0.3 e at most, in perchlorates, where our DFT code's match a calculation with all the electrons."}, "notes": ["Sites are numbered by element in the order of the structure's list, and are given only where an element's atoms differ by 0.05 e or more.", "A Bader charge is not an oxidation state: in a salt it's usually smaller, and in an alloy it also counts how the atoms share the space.", "Our own script averages the atoms' charges, and gives any maximum of the density on a bond between two like atoms of a non-metal or metalloid to those atoms.", "Electrons between the atoms, as in an electride, count as an atom's unless the density has a maximum there.", "The values leave out spin–orbit coupling."], "values": {"mean_charges_e": {"Hf": 0.54, "Zr": 0.87, "Sb": -1.67}, "charges_of_unlike_sites_e": {"Hf1": 0.75, "Hf2": 0.43}, "mean_basin_volumes_Å3": {"Hf": 20.2, "Zr": 18.9, "Sb": 30.2}}, "structure": {"cell": {"a": 10.831, "b": 4.001, "c": 7.638, "beta": 106.48}, "sites": [["Hf", "2a", 0, 0, 0], ["Hf", "4i", 0.1248, 0, 0.4481], ["Zr", "4i", 0.393, 0, 0.2432], ["Sb", "4i", 0.323, 0, 0.809]], "relaxed_in": "r²SCAN", "starting_structure": "a calculated one from the Alexandria database"}, "ground_state": {"method": "r²SCAN", "program": "our DFT code", "energy_above_hull_meV_per_atom": 95, "magnetic_order": "none"}, "run_times": {"this_property": ["Our DFT code, r²SCAN single point with Bader charges (7 atoms, 576 k-points): 22 s on 16 vCPUs (Intel Xeon)."]}}